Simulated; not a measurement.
{"formula": "Sr2IrZn2", "space_group": "C2/m", "property": "electric field gradients and quadrupole couplings", "method": {"name": "r²SCAN", "program": "dft", "known_error": "These runs use's own PAW data, which differ from the ground state's."}, "notes": ["The gradients are for atoms at rest. Vzz is the tensor's principal value of largest size. A coupling is the size of eQVzz/h, for the isotope's tabulated quadrupole moment Q (Stone, IAEA, INDC(NDS)-0833, 2021). A site's number counts its element's sites in the structure's order.", "Spin–orbit coupling is left out, which can move the gradients at and beside Ir. In our tests it moved some heavy elements' by next to nothing, and Bi's in Bi₂Se₃ by over half."], "caution": "Some of these results are doubtful; see the notes after them.", "structure": {"cell": {"a": 11.619, "b": 4.227, "c": 11.732, "beta": 114.59}, "sites": [["Sr", "4i", 0.0934, 0, 0.3822], ["Sr", "4i", 0.2969, 0, 0.8705], ["Ir", "4i", 0.4301, 0, 0.1884], ["Zn", "4i", 0.0349, 0, 0.9081], ["Zn", "4i", 0.3806, 0, 0.3718]], "relaxed_in": "r²SCAN", "starting_structure": "a calculated one from the Alexandria database"}, "values": {"sites": {"Sr1": {"Vzz_1e21_V_per_m2": 3.41, "asymmetry": 0.27, "isotope": "87Sr", "quadrupole_coupling_size_MHz": 25.1, "highest_NQR_line_MHz": 4.17}, "Sr2": {"Vzz_1e21_V_per_m2": -4.81, "asymmetry": 0.13, "isotope": "87Sr", "quadrupole_coupling_size_MHz": 35.5, "highest_NQR_line_MHz": 5.91}, "Ir": {"Vzz_1e21_V_per_m2": 13.2, "asymmetry": 0.65, "Vzz_axis": "at 85° to its shortest bond (to Zn)", "isotope": "191Ir", "quadrupole_coupling_size_MHz": 260, "highest_NQR_line_MHz": 139}, "Zn1": {"Vzz_1e21_V_per_m2": 8.55, "asymmetry": 0.26, "isotope": "67Zn", "quadrupole_coupling_size_MHz": 25.2, "highest_NQR_line_MHz": 7.47}, "Zn2": {"Vzz_1e21_V_per_m2": -8.31, "asymmetry": 0.26, "isotope": "67Zn", "quadrupole_coupling_size_MHz": 24.5, "highest_NQR_line_MHz": 7.26}}}, "ground_state": {"method": "r²SCAN", "program": "dft", "energy_above_hull_meV_per_atom": null, "magnetic_order": "none"}, "notes_on_the_results": {"notes": ["By Löwdin's projections in the DFT code, Ir's d orbitals hold 8.50 electrons, and dxy + dx²−y² − (dxz + dyz)/2 − dz² is −0.06, with z along the axis of Vzz. These counts move charge from anions to cations, so they compare only between sites with like neighbours, and to about 0.03 electron. A positive imbalance makes Vzz more positive, but uneven p orbitals, which aren't counted, often outweigh it.", "The gradient at Ir is less sure than the known error says.", "At Sr1, Sr2, Zn1 and Zn2, a coarser mesh of k-points may change the gradient by up to a quarter, or by 0.04 × 10²¹ V/m² where it is small.", "The remaining notes are on the crystal's structure and ground state.", "We don't give the energy above the hull, which is in doubt."]}, "run_times": {"this_property": ["r²SCAN single point with electric field gradients (10 atoms, 1,680 k-points): 49 s on 16 vCPUs (Intel Xeon).", "r²SCAN single point with electric field gradients on a coarser k-mesh as a check (10 atoms, 800 k-points): 90 s on 4 vCPUs (Intel Xeon).", "r²SCAN single point (10 atoms, 400 k-points): 38 s on 16 vCPUs (Intel Xeon).", "Together these used 29 vCPU-minutes."]}}